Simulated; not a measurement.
{"film": "amorphous In–Ga–Zn oxide (In:Ga:Zn = 3:1:2)", "defect": "an oxygen vacancy", "method": "Plane-wave PAW DFT in VASP 6.6.1, with the potentials In_d, Ga_d_GW, Zn, O and H, at 450 eV, in a periodic amorphous cell of about 72 metal atoms, made self-consistent at the one k-point (¼, ¼, ¼). Each run begins with a rough one in PBEsol, which in a charged cell gives a BRMIX warning, as it starts from neutral atoms. Every run is a single point at a structure that r²SCAN relaxed in our DFT code, in a cell that a learned potential had quenched. A defect's structure is a minimum from a search about one site. It needn't be the lowest there, nor its charge the stable one. The cell has one defect for about 100 O, and a uniform background cancels any charge. Its O are matched to the perfect film's by the least movement, which also names any vacant site, and a distance from the defect is from the nearest of that site and its H. The O K edge is the absorption of X-rays by one O's 1s electron, in the dipole approximation, as the mean of three polarisations. The cell is made self-consistent, without spin, with a whole 1s electron or half of one taken from that O and from the cell, in the meta-GGA r²SCAN or LAK. With that density held, the empty levels are found at four special k-points. A line's energy is its level, plus the cost in total energy of the whole hole in the same functional, plus one constant for each method, which puts crystalline ZnO's highest peak at 537.6 eV, the median of seven published spectra, which span 1.1 eV. Lines are Gaussians, 1 eV wide at half height, and there are no vibrations or excitations of a second electron. Everything is for 528 to 548 eV. The edge is where the cross-section first reaches 0.25 Mb, the mean energy is weighted by it, and a peak is a maximum that stands out by 3% of the highest. An initial-state shift is the depth of r²SCAN's 1s level with no hole, less the mean in the perfect cell. For that, the levels of the half of the atoms that lie furthest from the defect are aligned with the perfect cell's. The O is the hydroxyl's, or at a vacancy the one within 4 Å whose level the vacancy changes most, up or down. It's compared with the O at the same site of the perfect film. A film's spectrum would be the mean over all its O. The initial-state shifts aren't corrected for the charged defect's periodic images or background. In, Ga and Zn count as bonded to O within 2.65, 2.35 and 2.5 Å, and to H within 2.45, 2.2 and 2.25, and H to O within 1.3.", "film's_making": "The film is modelled by 7 cubic, periodic and stoichiometric cells of 168 atoms, with no surface and no hydrogen of their own. A learned potential cooled each from a melt, at 10 K/ps from 1,900 to 700 K, at no pressure. 1 more of this film's cells was dropped for beginning to crystallise. r²SCAN relaxed the cells to zero pressure, though a cube keeps a shear stress of about 1 GPa, and aged them: it put a vacancy (neutral, and +2) or a proton at each O, or a hydride beside each metal atom, relaxed, undid that and relaxed again, and kept any form that was over 0.04 eV lower with no O–O or metal–metal bond. A wider search can still find lower ones. A sputtered or ALD film isn't made so, and its structure may differ.", "known_errors": "At three sites in r²SCAN with a whole hole, a 3×3×3 mesh in place of the four k-points changed the cross-section by 1% on average, and moved the edge and peaks by at most 0.1 eV, though a faint peak can come or go. No larger cell was tried, and no second code has repeated a spectrum.", "lab_check": "Six measured peaks of crystalline β-Ga₂O₃, In₂O₃ and Mg(OH)₂ were compared with our nearest ones. On the scale that we had fixed beforehand, from the highest peaks of ZnO and MgO, r²SCAN's with a whole hole were 1.0 eV off on average, or 30% of the peaks' spacing, which misses our bar of 15%. That matched different peaks of MgO, so after seeing the spectra we set the scale here on ZnO alone. On it the miss is 0.5 eV (15%) with a whole hole in either functional, which is no fresh test. Half a hole does as well on the oxides, but gives no separate first peak in the hydroxide. The heights weren't checked, and we found no measured spectrum of a film like these or of a defect.", "series": "O K edges: oxygen vacancies in amorphous In–Ga–Zn oxide (In:Ga:Zn = 3:1:2)", "cell": {"name": "cell 7, site 103", "atoms_with_no_defect": "In36 Ga12 Zn24 O96", "side_Å": 12.89, "film's_density_g/cm³": 6.19}, "charge": "+2", "metals_about_the_vacant_site_in_the_perfect_film": "In4", "atoms_within_4_Å_of_the_defect_or_described_below,_by_their_numbers_in_this_cell,_xyz_in_Å": "the vacant site: 0.00 0.00 0.00; In 27: -0.59 1.36 -1.72; In 29: 1.67 -1.47 -0.76; O 87: 0.71 -0.32 -2.22; In 24: 1.44 0.74 1.86; O 96: 1.64 -1.42 1.36; O 143: -1.65 1.96 -0.04; In 10: -2.06 -1.54 -0.34; O 80: -0.32 -2.63 -0.74; O 139: -0.45 0.26 2.72; O 73: 2.39 1.43 0.09; O 115: -1.95 -0.41 -2.17; O 78: -1.58 -2.18 1.68; O 99: -3.36 -0.14 0.66; Ga 46: -0.99 3.14 1.23; O 112: 0.62 2.75 2.17; O 81: 0.42 3.30 -1.30; Zn 60: -0.23 -1.67 3.24; Ga 45: -3.49 1.61 -0.01; In 17: -0.69 -1.67 -3.40; O 133: 3.74 -0.79 -0.60; Zn 50: 2.31 2.83 -1.37", "O": "atom 87", "is": "the most changed O within 4 Å", "neighbours_(and_how_many_O_each_metal_has)": "Zn at 2.04 Å (5 O), In at 2.10 Å (5 O), In at 2.18 Å (5 O), In at 2.28 Å (5 O)", "from_the_defect_Å": 2.36, "in_the_perfect_film": "Zn at 1.93 Å (5 O), In at 2.12 Å (5 O), In at 2.14 Å (6 O), In at 2.36 Å (6 O)", "moved_from_there_Å": 0.36, "initial-state_shift_in_r²SCAN_eV": 0.67, "of_which_the_change_from_the_perfect_film_eV": 0.91, "absorption_in_the_perfect_film": {"cross-section_in_Mb_at_every_0.5_eV_from_528_eV": {"r²SCAN, whole hole": "0.00 0.00 0.00 0.00 0.01 0.02 0.07 0.18 0.40 0.75 1.00 0.86 0.66 0.63 0.68 0.63 0.56 0.56 0.55 0.64 0.79 0.80 0.81 0.84 0.76 0.61 0.51 0.48 0.47 0.44 0.43 0.41 0.39 0.38 0.36 0.33 0.31 0.31 0.33 0.32 0.31", "r²SCAN, half a hole": "0.00 0.00 0.00 0.01 0.02 0.06 0.12 0.22 0.43 0.75 0.99 0.95 0.75 0.69 0.72 0.68 0.67 0.64 0.64 0.76 0.83 0.87 0.96 1.00 0.89 0.76 0.71 0.65 0.58 0.57 0.56 0.52 0.50 0.47 0.41 0.37 0.36 0.38 0.38 0.36 0.35", "LAK, whole hole": "0.00 0.00 0.00 0.00 0.01 0.03 0.08 0.19 0.41 0.77 0.99 0.83 0.64 0.63 0.66 0.59 0.53 0.53 0.52 0.60 0.74 0.76 0.76 0.81 0.75 0.60 0.50 0.48 0.46 0.42 0.41 0.40 0.38 0.38 0.36 0.33 0.30 0.31 0.33 0.32 0.30"}, "peaks_in_eV_(and_Mb)": {"r²SCAN, whole hole": "533.0 (1.00), 535.0 (0.68), 539.4 (0.84)", "r²SCAN, half a hole": "533.2 (1.01), 535.0 (0.72), 539.4 (1.01), 546.8 (0.39)", "LAK, whole hole": "533.0 (0.99), 534.9 (0.66), 539.5 (0.81)"}, "edge_eV": {"r²SCAN, whole hole": 531.7, "r²SCAN, half a hole": 531.58, "LAK, whole hole": 531.68}, "mean_energy_eV": {"r²SCAN, whole hole": 538.59, "r²SCAN, half a hole": 538.77, "LAK, whole hole": 538.59}}, "absorption_with_the_defect": {"cross-section_in_Mb_at_every_0.5_eV_from_528_eV": {"r²SCAN, whole hole": "0.00 0.00 0.00 0.00 0.01 0.06 0.13 0.27 0.63 1.06 1.08 0.81 0.64 0.58 0.60 0.67 0.68 0.62 0.54 0.50 0.55 0.71 0.75 0.65 0.56 0.51 0.47 0.45 0.45 0.47 0.44 0.40 0.40 0.40 0.41 0.45 0.46 0.38 0.31 0.30 0.33", "r²SCAN, half a hole": "0.00 0.00 0.00 0.01 0.03 0.10 0.19 0.36 0.66 1.00 1.08 1.00 0.87 0.69 0.69 0.80 0.81 0.72 0.62 0.58 0.69 0.84 0.84 0.76 0.66 0.59 0.57 0.57 0.60 0.57 0.52 0.51 0.49 0.48 0.52 0.55 0.48 0.39 0.35 0.37 0.37", "LAK, whole hole": "0.00 0.00 0.00 0.00 0.02 0.09 0.15 0.30 0.68 1.05 1.01 0.75 0.62 0.58 0.60 0.65 0.65 0.58 0.51 0.49 0.53 0.67 0.72 0.62 0.54 0.49 0.45 0.43 0.43 0.46 0.44 0.39 0.39 0.40 0.42 0.46 0.45 0.37 0.31 0.30 0.33"}, "peaks_in_eV_(and_Mb)": {"r²SCAN, whole hole": "532.7 (1.13), 535.8 (0.68), 538.8 (0.76), 545.8 (0.47)", "r²SCAN, half a hole": "532.8 (1.09), 535.8 (0.83), 538.7 (0.85), 542.1 (0.60), 545.4 (0.55)", "LAK, whole hole": "532.7 (1.09), 535.7 (0.66), 538.9 (0.72), 542.6 (0.46), 545.7 (0.47)"}, "edge_eV": {"r²SCAN, whole hole": 531.47, "r²SCAN, half a hole": 531.22, "LAK, whole hole": 531.39}, "mean_energy_eV": {"r²SCAN, whole hole": 538.45, "r²SCAN, half a hole": 538.52, "LAK, whole hole": 538.43}}, "change_from_the_perfect_film_eV": {"edge": {"r²SCAN, whole hole": -0.24, "r²SCAN, half a hole": -0.37, "LAK, whole hole": -0.28}, "mean energy": {"r²SCAN, whole hole": -0.14, "r²SCAN, half a hole": -0.25, "LAK, whole hole": -0.17}}, "run_times": ["r²SCAN ground state, with core levels and field gradients, in VASP, 2 runs (167 to 168 atoms): 408 to 721 s each on 16 vCPUs (AMD EPYC).", "r²SCAN single point with a core hole, and its absorption at that density, in VASP, 2 runs (167 to 168 atoms): 1,667 to 2,735 s each on 16 vCPUs (AMD EPYC).", "r²SCAN single point with half a core hole, and its absorption at that density, in VASP, 2 runs (167 to 168 atoms): 1,631 to 2,809 s each on 16 vCPUs (AMD EPYC).", "LAK single point with a core hole, and its absorption at that density, in VASP, 2 runs (167 to 168 atoms): 2,155 to 2,241 s each on 16 vCPUs (AMD EPYC, Intel Xeon).", "LAK ground state, with core levels and field gradients, in VASP, 2 runs (167 to 168 atoms): 786 to 806 s each on 16 vCPUs (AMD EPYC)."]}